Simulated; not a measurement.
{"formula": "YbCdGe", "space_group": "P-62m", "property": "Seebeck coefficient against doping and temperature", "of": {"carriers": "holes"}, "method": {"name": "Boltzmann equation at a constant relaxation time, on r²SCAN's bands with spin–orbit coupling", "program": "The DFT code and BoltzTraP2 26.3.1", "known_error": "In our tests on six undoped semimetals at 300 K, it had the wrong sign in four, and missed the measured coefficients by 9 to 177 μV/K. In later tests with the DFT code on ScAs and WSi₂, whose bands overlap by over 1 eV, it had the right signs, and missed their small coefficients by up to 7 μV/K. In our tests on 18 doped crystals with gaps under 1 eV in r²SCAN, it missed 76 measured coefficients by 24 μV/K in the median, and nine in ten by under 100."}, "notes": ["BoltzTraP2 interpolated the bands from 305 k-points that symmetry leaves distinct, and misses further points near the edges by about 1 meV.", "Each mass is that of one parabolic band with as many holes and the same conductivity or Seebeck coefficient. Those are of the holes alone, and count the undoped crystal's own among them.", "The values without an axis are for grains of all orientations side by side.", "While one sign of carrier conducts, the coefficient depends on how the relaxation time changes with energy, and not on its length. The second set of values has scattering in proportion to the density of states, which in doped crystals missed measurements by more, nearly always falling short, and sometimes had the wrong sign. Among undoped semimetals it had the measured sign in CoSi, NbP, NbAs, TaAs and ScAs, but on r²SCAN's bands not in Fe₂VAl.", "Doping only moves the Fermi level in the static crystal's bands, which is crude at 10²¹ per cm³. Phonon drag and polarons are left out, and whether the crystal can be so doped or so heated isn't calculated.", "The remaining notes are on the crystal's structure and ground state.", "r²SCAN binds trivalent Yb too weakly, by about 0.6 eV for each Yb atom beyond its usual error, and divalent YbCl₂ by 0.4, in our tests against measurement. It also puts Yb's filled 4f levels too high, which narrows the gap of a compound of divalent Yb or closes it."], "caution": "Some of these results are doubtful; see the notes after them.", "values": {"net_doping_per_cm3": [1e+18, 1e+19, 1e+20, 1e+21], "seebeck_coefficient_microvolt_per_K": {"300 K": [-109, -108, -104, -66], "600 K": [-128, -129, -130, -143], "900 K": [-101, -101, -102, -111]}, "seebeck_coefficient_with_scattering_by_density_of_states_microvolt_per_K": {"300 K": [-73, -74, -84, -140], "600 K": [-73, -73, -74, -83], "900 K": [-76, -76, -76, -82]}, "seebeck_coefficient_by_axis_microvolt_per_K": {"a": {"300 K": [-128, -128, -125, -94], "600 K": [-138, -138, -140, -155], "900 K": [-107, -107, -108, -117]}, "c": {"300 K": [-90, -89, -84, -45], "600 K": [-117, -117, -118, -128], "900 K": [-93, -93, -94, -102]}}, "conductivity_over_relaxation_time_1e18_per_ohm_m_s": {"300 K": [17, 17, 16, 11], "600 K": [53, 53, 52, 41], "900 K": [86, 86, 85, 77]}, "conductivity_over_relaxation_time_by_axis_1e18_per_ohm_m_s": {"a": {"300 K": [13, 12, 11, 7.1], "600 K": [45, 45, 44, 34], "900 K": [76, 76, 75, 67]}, "c": {"300 K": [26, 26, 24, 18], "600 K": [69, 69, 68, 55], "900 K": [110, 110, 110, 96]}}, "undoped_seebeck_coefficient_microvolt_per_K": {"300 K": -109, "600 K": -128, "900 K": -101}, "undoped_seebeck_coefficient_with_scattering_by_density_of_states_microvolt_per_K": {"300 K": -73, "600 K": -73, "900 K": -76}, "undoped_seebeck_coefficient_by_axis_microvolt_per_K": {"a": {"300 K": -128, "600 K": -138, "900 K": -107}, "c": {"300 K": -90, "600 K": -117, "900 K": -93}}, "undoped_conductivity_over_relaxation_time_1e18_per_ohm_m_s": {"300 K": 17, "600 K": 53, "900 K": 86}, "undoped_conductivity_over_relaxation_time_by_axis_1e18_per_ohm_m_s": {"a": {"300 K": 13, "600 K": 45, "900 K": 76}, "c": {"300 K": 26, "600 K": 69, "900 K": 110}}, "undoped_carriers_of_each_sign_per_cm3": {"300 K": 2.7e+20, "600 K": 1.1e+21, "900 K": 2.3e+21}, "fermi_level_below_the_valence_band_top_eV": {"300 K": [0.01, 0.01, 0.02, 0.05], "600 K": [-0.05, -0.05, -0.05, -0.02], "900 K": [-0.11, -0.11, -0.1, -0.09]}, "conductivity_mass_in_electron_masses": {"300 K": [3.5, 3.5, 3.7, 6.1], "600 K": [24, 24, 24, 26], "900 K": [52, 52, 52, 54]}, "seebeck_mass_in_electron_masses": {"300 K": [3.4, 3.4, 3.4, 3.5], "600 K": [7.4, 7.4, 7.4, 7.5], "900 K": [11, 11, 11, 11]}, "overlap_of_these_bands_eV": 0.06}, "structure": {"cell": {"a": 7.264, "c": 4.382}, "sites": [["Yb", "3f", 0.4152, 0, 0], ["Cd", "3g", 0.7472, 0, 0.5], ["Ge", "1a", 0, 0, 0], ["Ge", "2d", "1/3", "2/3", 0.5]], "relaxed_in": "r²SCAN", "starting_structure": "a calculated one from the Materials Project"}, "ground_state": {"method": "r²SCAN", "program": "dft", "energy_above_hull_meV_per_atom": 0, "magnetic_order": "none"}, "notes_on_the_results": {"notes": ["The undoped crystal's own electrons and holes change the coefficient by 10 μV/K or more up to 10²¹ per cm³ at 300 K, up to 10²¹ at 600 K and up to 10²¹ at 900 K, and the second set's often at heavier doping and lower temperature too. Those values, of which some even have their sign reversed, hang on the overlap, and on giving electrons and holes the same relaxation time. r²SCAN can close a real gap.", "The bands have an overlap of 0.06 eV, against an overlap of 0.18 eV without spin–orbit coupling. A narrow gap or an overlap can change much with the method, and these results with it. r²SCAN puts empty f bands too low and filled ones too high, so these results would be unreliable if the narrow f bands of Yb lay near a band edge, which this calculation doesn't tell.", "Within 0.3 eV of their top, the valence bands have maxima at a point near k = (0.05, 0, 0.08) (2 valleys), at a point near k = (0.25, 0, 0) (one valley, in one spin–orbit branch, 0.02 eV lower), at Γ (one valley, 0.03 eV lower), at a point near k = (0.15, 0.15, 0) (one valley, in one spin–orbit branch, 0.04 eV lower) and further off at other points. Here k is in the reciprocal axes of the conventional cell. Valleys with a barrier of under 15 meV between them count as one. Where the coupling parts the spins, a valley that is named for a point may lie beside it.", "The holes are so heavy that their band is probably the f band of Yb, so these values are unreliable.", "If the real crystal has a gap, even HSE06 may leave it too narrow or closed, since the structure was relaxed without one, which can move the bonds that set it.", "The undoped values hang on the overlap, and the coefficient above all on the assumption that electrons and holes have the same relaxation time.", "No doping that was calculated gives the coefficient the carriers' own sign, so they have no power factor.", "The remaining notes are on the crystal's structure and ground state.", "Learned potentials relaxed some other structures of this formula and put them higher, and DFT didn't calculate them, so one may still be lower.", "The ground state's bands, in r²SCAN, touch or overlap only slightly, and that functional can close a real gap.", "Spin–orbit coupling takes the ground state's density of states at the Fermi level from 0.15 to 1.32 per eV per atom. So large a change may come from a sharp peak, and is then unreliable."]}, "run_times": {"this_property": ["r²SCAN+SOC single point with band energies, 4 runs (9 atoms, 360 k-points): from 30 s (bands at 101 k-points) to 2.2 min (bands at 179 k-points) on 16 vCPUs, summing to 4.8 min.", "BoltzTraP2, band interpolation and Boltzmann transport (9 atoms, 38 bands, 305 irreducible k-points): 47 s on 4 vCPUs (AMD EPYC).", "BoltzTraP2, band interpolation and search for valleys (9 atoms, 38 bands, 305 irreducible k-points): 40 s on 4 vCPUs (AMD EPYC).", "Together these used 82 vCPU-minutes."]}}